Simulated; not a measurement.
{"formula": "Cd4Te3Se", "space_group": "P-43m", "property": "refractive index and optical absorption", "method": {"name": "r²SCAN+rVV10 by independent particles, moved to HSE06's gap, without excitons, local fields, phonons or spin–orbit coupling", "program": "dft", "known_error": "In our tests on 54 crystals with direct gaps over 1.2 eV, it missed the refractive index measured below the gap by 3% on average, while Abbe numbers were about a quarter too high, and absorption near the edge was often only half the measured."}, "notes": ["The onsets share the error of HSE06's gap. In our tests on 150 semiconductors to which it gave 1 to 4 eV, HSE06 missed the measured gap by 0.3 eV on average, and was up to about 1 eV too narrow in ionic ones.", "The remaining notes are on the crystal's structure and ground state.", "Without spin–orbit coupling, a narrow gap in r²SCAN+rVV10 of a compound of Sb, Te, Hg or Tl can be too wide as well as too narrow.", "With spin–orbit coupling a gap in r²SCAN+rVV10 is usually too narrow, so it needn't be nearer the real one than the gap without."], "caution": "Some of these results are doubtful; see the notes after them.", "values": {"refractive_index_at_long_wavelengths": 2.65, "electronic_permittivity": 7.0, "refractive_index_at_589_nm": 2.89, "abbe_number": null, "onset_of_direct_absorption_at_1_per_μm_eV": 1.47, "onset_above_band_gap_eV": 0.03, "onset_of_direct_absorption_at_10_per_μm_eV": 2.84, "direct_absorption_at_589_nm_per_μm": 5.3, "efficiency_of_an_ideal_solar_cell_0.5_μm_thick_by_direct_absorption_percent": 31.0}, "structure": {"cell": {"a": 6.414}, "sites": [["Cd", "4e", 0.2409, 0.2409, 0.2409], ["Te", "3c", 0, 0.5, 0.5], ["Se", "1a", 0, 0, 0]], "relaxed_in": "r²SCAN+rVV10", "starting_structure": "an ordered model of a disordered alloy, made by putting other elements into a structure from the Materials Project or the Crystallography Open Database and relaxing it with the learned potential PET-OMat"}, "ground_state": {"method": "r²SCAN+rVV10", "program": "dft", "energy_above_hull_meV_per_atom": 11, "magnetic_order": "none"}, "notes_on_the_results": {"notes": ["Every transition is moved up by 0.42 eV, which makes the least direct gap 1.44 eV, as in HSE06. That is also its band gap.", "The transition across r²SCAN+rVV10's least direct gap, at Γ, is allowed: its Kane energy 2|p|²/m is 10.36 eV, as a mean over polarisations. That is summed over the 3 transitions within about 0.03 eV of the lowest.", "Up to 8 eV, the mean ε₂, smoothed, has peaks of 16 at 5.4 eV and 8.0 at 6.8 eV.", "Light of 589 nm lies above the direct gap, so the index there is the real part of a complex one, which we haven't tested and which can change fast with the wavelength. The index rises by 0.0833 from 656 to 486 nm, for an Abbe number of 22.7, which doesn't count, since the crystal absorbs at or near those wavelengths.", "Sunlight (AM1.5G) offers 31.2 mA/cm² above the band gap of 1.44 eV, of which a film 500 nm thick on a mirror, with no reflection at its front, absorbs 29.5. With only the radiative loss of a perfect absorber with that gap, a film's efficiency would be 31.0%.", "Spin–orbit coupling, which is left out, narrows the least direct gap by 0.27 eV, and may move the onsets by as much. The absorption at 589 nm could then be much stronger."]}, "run_times": {"this_property": ["HSE06 single point (8 atoms, 54 k-points): 16 s on 16 vCPUs (AMD EPYC).", "r²SCAN+rVV10 single point with independent-particle optics, 2 runs (8 atoms, 54 k-points): 10 s (1 k-point for the optics, 14 empty bands) and 58 s (46 empty bands) on 4 vCPUs (AMD EPYC).", "Together these used 8.8 vCPU-minutes."]}}